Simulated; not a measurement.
{"material": "I4/mmm MoSi₂(001) on Fm-3m YH₂(111)", "family": "joints between two conductors", "design": {"substrate": "YH2", "film": "MoSi2", "fit": 1}, "method": "One abrupt interface between two stoichiometric slabs in vacuum, at 0 K, with the film strained to the substrate. Indices are on the axes of each space group's standard setting. Each crystal was relaxed beforehand in r²SCAN+rVV10 in VASP. The learned potential PET-MAD ranked its faces and endings, and with D3 chose the arrangement, and but for magnetic metals and some other magnets set the film's thinning and inner displacements and each slab's far face, which DFT holds as they are. r²SCAN+rVV10 in our DFT code (PAW, 480 eV, dipole correction) relaxed up to 6 Å on each side of the interface, and the same atoms of each slab alone, for up to three pairs of endings. The values are those of the pair with the highest work of separation less the cost of its two cuts, which is the potential's less what the bare slabs gain in DFT.", "check_against_measurements": {"summary": "The works were compared with published values for 30 pairs. The 6 pairs of solid elements, whose values rest on estimated surface energies, were 0.27 J/m² off (root mean square), but the 24 of a metal on a carbide, nitride or boride, mostly measured as liquid drops and then raised by 28% (the median by which the solid metals' calculated surface energies exceed their liquids' measured surface tensions), were 1.3 J/m² too high on average, and their differences hardly beat predicting none (1.15 against 1.26 J/m²). The work functions of 41 faces, nearly all of elements, were 0.31 eV off, and 0.11 eV too low on average. Works between other compounds, and the distance, are unchecked. About a fifth of the library was added after this comparison: most of its magnets, ordered alloys and semimetals, every crystal of over 24 atoms, and those with Pr, Nd or a noble gas.", "properties": {"work of separation": {"bar": "missed, with an error in a change of 1.18 J/m², against a bar of 0.45 and 1.44 for predicting no change", "least_change_taken_as_resolved": "1.45 J/m²"}, "contact potential": {"bar": "missed, with an error in a change of 0.41 eV, against a bar of 0.30 and 0.82 for predicting no change", "least_change_taken_as_resolved": "0.45 eV"}}}, "warnings": ["Nothing tests how far the two crystals would react in time, or whether this interface could be grown. Other faces, endings or oxygen contents can give very different values."], "caution": "Some of these results are doubtful; see the notes after them.", "substrate": {"formula": "YH2", "space_group": "Fm-3m", "lattice_lengths_A": [5.192, 5.192, 5.192], "face": "(111)", "cells_in_the_ending": 1, "outer_planes_before_relaxing": "H, Y at 0.7 Å, H at 1.5 Å, H at 3.0 Å", "on_the_relaxed_bare_face": "each element's outermost atom lies at a depth of 0.0 Å for H and 0.9 Å for Y", "bare_work_function_eV": 2.9}, "film": {"formula": "MoSi2", "space_group": "I4/mmm", "lattice_lengths_A": [3.198, 3.198, 7.817], "face": "(001)", "cells_in_the_ending": 1, "outer_planes_before_relaxing": "Si, Mo at 1.3 Å, Si at 2.6 Å", "on_the_relaxed_bare_face": "each element's outermost atom lies at a depth of 0.0 Å for Si and 1.2 Å for Mo", "note": "The lattice lengths are the unstrained crystal's, and the bare levels the strained film's.", "bare_work_function_eV": 4.61}, "fit": "8 cells of MoSi₂(001) on 7 of YH₂(111), with [010] along [1-21], in 81.7 Å² and 156 atoms; the film is strained by +0.4% and −0.6% in the plane and +0.3% along its normal", "values": {"work_of_separation_J_per_m2": 2.41, "shortest_distance_across_A": 1.69, "contact_potential_eV": 1.71}, "standard_errors": {}, "definitions": {"work_of_separation_J_per_m2": "The energy to part the interface into two relaxed slabs, with the film still strained.", "shortest_distance_across_A": "The shortest distance between an atom of the substrate and one of the film.", "contact_potential_eV": "The film's work function less the substrate's, on the bare faces that join."}, "search": ["the learned potential PET-MAD, with D3's dispersion, relaxed 32 placings, and has a work of separation of 2.60 J/m² for this one", "YH₂ ends, before relaxing and in one cell of its face, in H, Y at 0.7 Å, H at 1.5 Å, H at 3.0 Å", "MoSi₂ ends, before relaxing and in one cell of its face, in Si, Mo at 1.3 Å, Si at 2.6 Å"], "other_endings": [], "bonding": "shortest distance across 1.69 Å (Si–H, the film's atom first); contacts within 1.17 times their covalent radii and 0.7 Å of both atoms' shortest: Si–Y 20.8 per nm² at 2.84–3.28 Å, Mo–Y 3.7 per nm² at 3.48–3.57 Å", "structure": {"cell_A": [[0.0, 6.358, 0.0], [-12.849, -3.179, 0.0], [0.0, 0.0, 35.84]], "symbols": "H Y H H Y H H Y H H Y H H Y H H Y H H Y H H Y H H Y H H Y H H Y H H Y H H Y H H Y H H Y H H Y H H Y H H Y H H Y H H Y H H Y H H Y H H Y H H Y H H Y H H Y H H Y H H Y H Si Mo Si Si Mo Si Si Mo Si Si Mo Si Si Mo Si Si Mo Si Si Mo Si Si Mo Si Si Mo Si Si Mo Si Si Mo Si Si Mo Si Si Mo Si Si Mo Si Si Mo Si Si Mo Si Si Mo Si Si Mo Si Si Mo Si Si Mo Si Si Mo Si Si Mo Si Si Mo Si Si Mo Si", "substrate_atoms": 84, "positions_from_the_learned_potential_A": [[-11.02, 2.12, 6.74], [-11.02, -0.0, 7.67], [-9.19, 1.06, 8.35], [-11.02, -0.0, 9.86], [-9.19, 1.06, 10.63], [-11.02, 2.12, 11.38], [-9.18, 1.06, 12.9], [-11.01, 2.11, 13.6], [-11.0, 0.0, 14.37], [-10.93, 2.09, 15.82], [-11.0, 0.0, 16.66], [-9.15, 1.06, 16.65], [-7.35, 2.12, 6.74], [-7.35, -0.0, 7.67], [-5.52, 1.06, 8.35], [-7.35, -0.0, 9.86], [-5.52, 1.06, 10.63], [-7.35, 2.12, 11.38], [-5.51, 1.06, 12.9], [-7.34, 2.13, 13.58], [-7.34, 0.03, 14.35], [-7.38, 2.07, 15.78], [-7.32, -0.0, 16.62], [-5.5, 1.07, 16.14], [-9.18, -1.06, 6.74], [-9.19, 3.17, 7.67], [-7.36, 4.24, 8.35], [-9.19, 3.18, 9.86], [-7.35, 4.24, 10.63], [-9.19, -1.06, 11.38], [-7.34, 4.25, 12.89], [-9.17, -1.07, 13.61], [-9.19, 3.16, 14.36], [-9.18, -0.98, 15.83], [-9.15, 3.18, 16.66], [-7.32, 4.25, 15.71], [-3.68, 2.12, 6.74], [-3.68, -0.0, 7.67], [-1.85, 1.06, 8.35], [-3.68, -0.0, 9.86], [-1.84, 1.06, 10.63], [-3.68, 2.12, 11.38], [-1.83, 1.06, 12.91], [-3.67, 2.13, 13.6], [-3.67, 0.04, 14.38], [-3.69, 2.32, 15.8], [-3.68, 0.08, 16.65], [-1.83, 1.05, 16.14], [-5.51, -1.06, 6.74], [-5.52, 3.17, 7.67], [-3.69, 4.24, 8.35], [-5.52, 3.18, 9.86], [-3.68, 4.24, 10.63], [-5.51, -1.06, 11.38], [-3.67, 4.25, 12.91], [-5.51, -1.07, 13.62], [-5.5, 3.16, 14.37], [-5.36, -1.12, 15.86], [-5.59, 3.15, 16.68], [-3.74, 4.35, 17.3], [-0.01, 2.12, 6.74], [-0.01, 6.35, 7.67], [-11.03, -2.12, 8.35], [-0.01, -0.0, 9.86], [-11.02, -2.12, 10.63], [-0.01, 2.12, 11.38], [-11.01, -2.12, 12.9], [-12.84, -1.06, 13.61], [-0.01, 0.01, 14.39], [-0.02, 2.1, 15.83], [-12.83, 3.17, 16.65], [-11.0, -2.13, 16.02], [-1.84, 5.3, 6.74], [-1.84, 3.17, 7.67], [-0.01, 4.24, 8.35], [-1.84, 3.18, 9.86], [-0.01, 4.24, 10.63], [-1.84, 5.3, 11.38], [-0.01, 4.24, 12.91], [-1.84, 5.3, 13.62], [-1.83, 3.17, 14.37], [-1.97, 5.24, 15.87], [-1.79, 3.14, 16.67], [-0.0, 4.25, 15.95], [-3.9, 4.8, 29.1], [-2.29, 3.21, 27.86], [-3.9, 4.8, 26.61], [-5.5, 0.03, 25.3], [-3.9, 4.8, 24.03], [-2.29, 3.21, 22.75], [-3.9, 4.83, 21.46], [-2.26, 3.21, 20.21], [-3.87, 4.67, 18.98], [-3.9, 1.62, 29.1], [-2.29, 0.03, 27.86], [-3.9, 1.62, 26.61], [-5.5, 3.21, 25.3], [-3.9, 1.62, 24.03], [-2.29, 0.04, 22.74], [-3.9, 1.59, 21.42], [-2.29, 0.03, 20.14], [-3.87, 1.8, 18.89], [-7.11, -1.56, 29.1], [-5.5, 3.21, 27.86], [-7.11, -1.56, 26.61], [-8.72, 0.03, 25.3], [-7.11, -1.56, 24.03], [-5.51, 3.21, 22.74], [-7.11, -1.53, 21.41], [-5.5, 3.22, 20.2], [-7.16, -1.75, 18.87], [-7.11, 1.62, 29.1], [-5.5, 0.03, 27.86], [-7.11, 1.62, 26.61], [-8.72, 3.21, 25.3], [-7.11, 1.62, 24.03], [-5.51, 0.04, 22.73], [-7.11, 1.59, 21.41], [-5.49, 0.03, 20.1], [-7.15, 1.78, 18.89], [-10.32, -1.56, 29.1], [-8.72, 3.21, 27.86], [-10.32, -1.56, 26.61], [-11.93, 0.03, 25.3], [-10.32, -1.56, 24.03], [-8.71, 3.21, 22.75], [-10.32, -1.55, 21.45], [-8.75, 3.21, 20.22], [-10.33, -1.64, 18.92], [-10.32, 1.62, 29.1], [-8.72, 0.03, 27.86], [-10.32, 1.62, 26.61], [-11.93, 3.21, 25.3], [-10.32, 1.62, 24.03], [-8.71, 0.03, 22.73], [-10.32, 1.61, 21.45], [-8.71, 0.03, 20.14], [-10.39, 1.72, 18.92], [-0.68, 1.62, 29.1], [-11.93, 3.21, 27.86], [-0.69, 1.62, 26.61], [-2.29, 3.21, 25.3], [-0.69, 1.62, 24.03], [-11.93, 3.21, 22.75], [-0.69, 1.61, 21.45], [-11.96, 3.22, 20.21], [-0.63, 1.7, 18.91], [-0.68, 4.8, 29.1], [-11.93, 0.03, 27.86], [-0.69, 4.8, 26.61], [-2.29, 0.03, 25.3], [-0.69, 4.8, 24.03], [-11.93, 0.03, 22.75], [-0.68, 4.81, 21.45], [-11.9, 0.04, 20.2], [-0.66, 4.71, 18.91]], "relaxed_positions_A": [[-11.02, 2.12, 6.74], [-11.02, -0.0, 7.67], [-9.19, 1.06, 8.35], [-11.02, -0.0, 9.86], [-9.19, 1.06, 10.63], [-11.02, 2.12, 11.38], [-9.16, 1.06, 12.91], [-11.01, 2.11, 13.58], [-10.98, -0.03, 14.38], [-10.95, 2.07, 15.82], [-11.0, -0.02, 16.65], [-9.16, 1.04, 16.48], [-7.35, 2.12, 6.74], [-7.35, -0.0, 7.67], [-5.52, 1.06, 8.35], [-7.35, -0.0, 9.86], [-5.52, 1.06, 10.63], [-7.35, 2.12, 11.38], [-5.52, 1.06, 12.89], [-7.34, 2.24, 13.61], [-7.34, 0.13, 14.34], [-7.35, 2.17, 15.79], [-7.31, 0.03, 16.59], [-5.49, 1.07, 16.17], [-9.18, -1.06, 6.74], [-9.19, 3.17, 7.67], [-7.36, 4.24, 8.35], [-9.19, 3.18, 9.86], [-7.35, 4.24, 10.63], [-9.19, -1.06, 11.38], [-7.34, 4.28, 12.75], [-9.11, -1.09, 13.63], [-9.23, 3.16, 14.37], [-9.14, -1.07, 15.89], [-9.18, 3.13, 16.75], [-7.28, 4.3, 14.9], [-3.68, 2.12, 6.74], [-3.68, -0.0, 7.67], [-1.85, 1.06, 8.35], [-3.68, -0.0, 9.86], [-1.84, 1.06, 10.63], [-3.68, 2.12, 11.38], [-1.83, 1.04, 12.89], [-3.67, 2.14, 13.57], [-3.69, 0.0, 14.37], [-3.66, 2.26, 15.77], [-3.68, 0.08, 16.63], [-1.83, 1.04, 16.31], [-5.51, -1.06, 6.74], [-5.52, 3.17, 7.67], [-3.69, 4.24, 8.35], [-5.52, 3.18, 9.86], [-3.68, 4.24, 10.63], [-5.51, -1.06, 11.38], [-3.69, 4.25, 12.9], [-5.56, -1.09, 13.62], [-5.44, 3.17, 14.35], [-5.41, -1.14, 15.88], [-5.54, 3.11, 16.72], [-3.71, 4.34, 17.31], [-0.01, 2.12, 6.74], [-0.01, 6.35, 7.67], [-11.03, -2.12, 8.35], [-0.01, -0.0, 9.86], [-11.02, -2.12, 10.63], [-0.01, 2.12, 11.38], [-11.0, -2.12, 12.9], [-12.85, -1.07, 13.58], [0.0, -0.01, 14.38], [-0.03, 2.07, 15.82], [-12.84, 3.15, 16.63], [-11.0, -2.14, 16.13], [-1.84, 5.3, 6.74], [-1.84, 3.17, 7.67], [-0.01, 4.24, 8.35], [-1.84, 3.18, 9.86], [-0.01, 4.24, 10.63], [-1.84, 5.3, 11.38], [0.0, 4.23, 12.88], [-1.84, 5.28, 13.59], [-1.84, 3.17, 14.37], [-1.95, 5.25, 15.85], [-1.78, 3.12, 16.7], [-0.02, 4.23, 15.92], [-3.92, 4.79, 29.15], [-2.32, 3.21, 27.91], [-3.92, 4.8, 26.66], [-5.53, 0.03, 25.35], [-3.92, 4.8, 24.08], [-2.33, 3.2, 22.78], [-3.93, 4.82, 21.47], [-2.29, 3.21, 20.24], [-3.91, 4.65, 18.97], [-3.92, 1.61, 29.15], [-2.32, 0.03, 27.91], [-3.92, 1.62, 26.66], [-5.53, 3.21, 25.35], [-3.92, 1.62, 24.08], [-2.32, 0.03, 22.76], [-3.94, 1.58, 21.43], [-2.33, 0.03, 20.14], [-3.87, 1.82, 18.87], [-7.13, -1.56, 29.15], [-5.53, 3.21, 27.91], [-7.14, -1.56, 26.66], [-8.74, 0.03, 25.35], [-7.14, -1.56, 24.08], [-5.54, 3.2, 22.76], [-7.13, -1.53, 21.41], [-5.53, 3.21, 20.2], [-7.2, -1.81, 18.79], [-7.13, 1.61, 29.15], [-5.53, 0.03, 27.91], [-7.14, 1.62, 26.66], [-8.74, 3.21, 25.35], [-7.14, 1.62, 24.08], [-5.54, 0.03, 22.74], [-7.13, 1.58, 21.42], [-5.52, 0.02, 20.07], [-7.15, 1.79, 18.85], [-10.35, -1.56, 29.15], [-8.74, 3.21, 27.91], [-10.35, -1.56, 26.66], [-11.95, 0.03, 25.35], [-10.35, -1.56, 24.08], [-8.72, 3.21, 22.77], [-10.34, -1.55, 21.47], [-8.77, 3.19, 20.24], [-10.33, -1.65, 18.95], [-10.35, 1.61, 29.15], [-8.74, 0.03, 27.91], [-10.35, 1.62, 26.66], [-11.95, 3.21, 25.35], [-10.35, 1.62, 24.08], [-8.74, 0.03, 22.75], [-10.34, 1.6, 21.47], [-8.74, 0.03, 20.12], [-10.43, 1.71, 18.94], [-0.71, 1.61, 29.15], [-11.96, 3.21, 27.91], [-0.71, 1.62, 26.66], [-2.32, 3.21, 25.35], [-0.71, 1.62, 24.08], [-11.95, 3.21, 22.77], [-0.72, 1.61, 21.47], [-11.99, 3.22, 20.21], [-0.68, 1.67, 18.93], [-0.71, 4.79, 29.15], [-11.96, 0.03, 27.91], [-0.71, 4.8, 26.66], [-2.32, 0.03, 25.35], [-0.71, 4.8, 24.08], [-11.96, 0.03, 22.77], [-0.71, 4.81, 21.47], [-11.94, 0.03, 20.21], [-0.72, 4.73, 18.92]], "largest_force_eV_per_A": 0.05}, "notes_on_the_results": {"warnings": ["The joined cell has rearranged, moving an atom of H in YH₂ by 2.5 Å, and another search could end elsewhere."]}, "run_times": ["structure search with the learned potential PET-MAD and D3 (156 atoms): 416 s on 16 vCPUs (AMD EPYC).", "r²SCAN+rVV10 relaxation of a slab in our DFT code, 3 runs (72 to 156 atoms): 59 to 236 s each on 16 vCPUs (AMD EPYC).", "r²SCAN+rVV10 single point of a slab in our DFT code, 3 runs (72 to 156 atoms): 56 to 184 s each on 16 vCPUs (AMD EPYC)."]}